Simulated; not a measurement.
{"material": "amorphous SiO₂/largely crystalline HfO₂ with an oxide layer of 50% Ba and 50% Li", "family": "dipole layers between amorphous silica and largely crystalline hafnia", "design": {"dopant": "Li", "codopant": "Ba", "share": 50}, "added_cations_1e14_per_cm2": {"Ba": 3.63, "Li": 3.63}, "method": "Learned potentials made this structure. NEP89 quenched the two films, and PET-MAD relaxed them, and then, with every mass set to 25 u, melted the middle of the stack at 5000 K, held it at 3200 K for 4.5 ps, cooled it to 1400 K in 9 ps and then to 100 K, and relaxed it. r²SCAN at 500 eV (PAW, Γ point, dipole correction) then relaxed it for up to 12 steps, towards 0.12 eV/Å. Atoms tagged 0 stayed where the potentials put them, and those tagged 2 moved as one body. The undoped stacks' and crystalline oxides' values were calculated beforehand in the DFT code, with the same PAW files. A threshold shift is the vacuum step of a blank, which is the same stack with a layer of HfO₂, less this stack's.", "check_against_measurements": "This method missed its check: for six elements, differences between mean shifts were 0.32 V off, where 0.25 was allowed and predicting no change gives 0.44. That supports a large change's direction, and not its size. The other quantities are unchecked. No measured shift was compared for Ba. No measured shift was compared for Li.", "limits": "There is no silicon channel, gate metal or fixed charge, and the layer was put at the interface by hand. The potentials have no explicit long-range electrostatics. PET-MAD's energies favour large dipoles more than r²SCAN's do, so it probably exaggerates differences between layers. The slab's free faces can set its gap. The melt's height is fixed by an assumed volume for each oxide, which the added thickness mostly repeats.", "note": "This is one small glass. Its step scatters from glass to glass by 0.6 to 1.2 V, depending on the layer, so only the mean of many is a prediction. A state's shares are as the DFT code divides it among the atoms, and another division would give other shares.", "zero_of_the_shifts": "The blank only adds HfO₂ to HfO₂, which should shift nothing, yet its vacuum step lies 0.26 ± 0.05 V from that of the stack with no layer, for an unknown cause. So the zero of these shifts is unsure by about that much, and those from the blank were mostly more negative than the measured ones.", "threshold_shift_of_all_cells_V": {"mean": -1.158, "standard_error": 0.077, "cells": 126, "mean_from_the_stack_with_no_layer": -0.893}, "r2SCAN": {"vacuum_step_hafnia_less_silica_eV": 0.104, "slab_gap_eV": 3.782, "highest_filled_state_shares": {"O": 0.92, "Si": 0.0, "Hf": 0.04, "Li": 0.02, "Ba": 0.01}, "lowest_empty_state_shares": {"O": 0.68, "Si": 0.26, "Hf": 0.0, "Li": 0.05, "Ba": 0.01}, "threshold_shift_V": -1.526, "largest_force_left_eV_per_angstrom": 0.065, "dopants": {"Ba": {"effective_coordination_number": 5.45, "oxygen_bond_angstrom": 2.728, "share_of_its_oxygens_on_Si": 0.42, "share_of_its_oxygens_on_Hf": 0.68}, "Li": {"effective_coordination_number": 2.53, "oxygen_bond_angstrom": 1.921, "share_of_its_oxygens_on_Si": 0.82, "share_of_its_oxygens_on_Hf": 0.18}}, "Si_O_Si_bridges": 44, "oxygens_on_one_Si": 8, "O_O_bonds": 0}, "structure_from_the_learned_potentials": {"cell_angstrom": [10.5, 10.5, 29.0], "elements": "O O Si O O O O O O Si Si O Si Si Si O O O Si O O O Si O O O Si Si O O Si O O O Si O Si O O Si O O O O O Si O Si O Si Si O O Si Si Si O O O O O Si O O O O Si Si O O O O Hf Hf O Hf O O Hf O Hf O O Hf Hf O Hf O Hf O O O O O O Hf O O O O O Hf O Hf O O Hf Hf O O Hf O O O O O O O O O Hf O O O O Hf O O Hf Hf Hf O O Hf O Hf Hf O O O O O Hf O Li Ba Ba O O Ba Li O Li Li O O Ba O", "tags": "10000100011111010100010000011110100100011101110110011100100100010010101011121212111122212122221111112211112121212221212212112212111122222222112211111111111111", "positions_angstrom": [[5.001, 4.244, 10.37], [2.27, 1.735, 8.678], [4.449, 5.534, 6.48], [8.019, 7.15, 5.488], [8.524, 3.012, 6.712], [9.773, 5.693, 10.449], [5.318, 6.712, 5.74], [0.569, 9.319, 8.928], [6.514, 10.289, 7.978], [2.774, 0.765, 9.894], [2.283, 7.986, 12.31], [5.75, 8.628, 10.001], [9.033, 1.639, 12.142], [1.307, 0.535, 12.356], [6.81, 8.898, 8.796], [7.934, 2.126, 13.269], [5.598, 1.404, 6.115], [8.327, 8.975, 9.418], [6.651, 0.181, 6.38], [6.735, 7.722, 7.686], [9.37, 0.597, 8.132], [10.387, 1.043, 12.948], [8.494, 4.187, 7.825], [1.124, 5.967, 8.604], [9.398, 8.479, 7.179], [2.342, 7.92, 7.457], [1.857, 1.486, 7.09], [10.051, 4.033, 10.363], [3.981, 1.05, 10.938], [1.895, 7.249, 13.678], [6.558, 3.012, 13.438], [7.057, 4.287, 8.525], [3.982, 4.974, 12.771], [2.818, 5.676, 6.386], [5.484, 4.293, 8.87], [0.112, 6.921, 15.824], [4.62, 2.615, 6.613], [8.17, 0.663, 5.943], [8.886, 5.684, 7.409], [5.491, 8.061, 11.629], [1.564, 9.431, 12.515], [5.593, 6.476, 11.19], [1.88, 10.378, 6.858], [3.86, 8.157, 11.922], [9.524, 3.093, 11.514], [0.895, 5.944, 10.212], [4.791, 5.529, 8.076], [1.473, 6.378, 15.06], [6.668, 8.55, 12.539], [1.972, 9.331, 8.092], [1.638, 6.504, 7.137], [5.137, 2.3, 13.009], [8.488, 0.584, 11.154], [5.238, 4.988, 11.82], [9.27, 1.555, 6.808], [6.573, 7.714, 6.066], [1.645, 7.097, 11.042], [0.367, 1.914, 6.531], [4.869, 4.063, 5.881], [2.51, 1.411, 13.06], [4.868, 2.918, 8.214], [9.285, 6.987, 6.526], [3.149, 9.836, 9.084], [4.573, 10.293, 13.382], [9.59, 3.572, 8.853], [6.321, 9.27, 5.593], [4.122, 1.083, 12.621], [9.541, 9.507, 8.435], [1.4, 0.771, 10.762], [3.066, 2.214, 6.293], [1.198, 4.357, 10.635], [0.346, 6.641, 6.135], [4.925, 4.337, 19.371], [8.372, 4.379, 19.35], [10.084, 8.426, 19.614], [3.134, 0.719, 21.975], [6.687, 0.493, 19.852], [8.384, 9.811, 21.496], [5.006, 9.706, 19.387], [6.632, 7.406, 23.509], [10.122, 1.766, 17.88], [6.652, 3.179, 19.718], [1.296, 5.544, 17.9], [6.669, 1.813, 18.236], [10.133, 5.967, 21.986], [3.13, 4.593, 23.46], [8.387, 3.302, 23.082], [5.062, 0.414, 17.804], [4.885, 8.554, 23.08], [6.294, 7.845, 16.201], [1.385, 7.083, 21.694], [4.882, 1.837, 21.689], [4.884, 7.085, 21.691], [3.132, 9.843, 23.443], [2.843, 6.654, 15.956], [8.427, 9.584, 19.281], [10.164, 2.01, 15.971], [4.215, 8.295, 18.296], [8.316, 0.453, 17.785], [1.317, 0.389, 17.822], [10.132, 7.405, 23.509], [3.134, 5.966, 21.986], [3.136, 0.204, 19.76], [1.367, 4.206, 19.386], [8.258, 3.018, 17.74], [10.097, 0.452, 19.799], [6.633, 5.969, 21.983], [3.119, 1.709, 17.981], [10.138, 2.152, 23.503], [4.975, 2.945, 17.805], [8.384, 8.557, 23.081], [6.603, 4.329, 12.438], [8.389, 4.561, 21.503], [1.388, 1.837, 21.684], [1.379, 9.808, 21.496], [6.644, 5.716, 19.806], [6.636, 9.849, 23.452], [1.555, 8.091, 18.183], [4.889, 9.81, 21.497], [10.138, 4.595, 23.46], [1.231, 9.691, 19.383], [3.134, 2.149, 23.509], [6.671, 8.466, 19.339], [10.076, 5.742, 19.815], [4.879, 4.559, 21.504], [4.883, 3.302, 23.084], [8.595, 8.226, 17.637], [6.634, 4.596, 23.454], [3.064, 6.703, 17.987], [6.715, 7.007, 17.908], [10.221, 6.977, 18.11], [3.158, 5.745, 19.822], [8.382, 7.086, 21.692], [10.136, 0.718, 21.976], [6.634, 2.155, 23.505], [1.384, 8.552, 23.08], [6.634, 0.72, 21.977], [3.136, 7.403, 23.512], [10.133, 9.847, 23.451], [8.385, 1.836, 21.689], [10.079, 3.2, 19.488], [1.441, 2.886, 17.832], [1.386, 3.301, 23.082], [1.384, 4.557, 21.501], [4.752, 7.0, 9.402], [9.118, 4.167, 15.398], [4.04, 9.448, 15.627], [4.936, 5.684, 17.78], [3.19, 3.184, 19.581], [8.201, 8.951, 15.174], [1.429, 1.979, 15.397], [1.357, 4.846, 14.56], [7.832, 9.489, 11.387], [2.168, 4.611, 12.815], [6.554, 3.497, 14.951], [3.17, 1.67, 16.048], [4.121, 4.103, 15.427], [8.39, 5.717, 17.752]]}, "structure_after_r2SCAN": {"cell_angstrom": [10.5, 10.5, 29.0], "elements": "O O Si O O O O O O Si Si O Si Si Si O O O Si O O O Si O O O Si Si O O Si O O O Si O Si O O Si O O O O O Si O Si O Si Si O O Si Si Si O O O O O Si O O O O Si Si O O O O Hf Hf O Hf O O Hf O Hf O O Hf Hf O Hf O Hf O O O O O O Hf O O O O O Hf O Hf O O Hf Hf O O Hf O O O O O O O O O Hf O O O O Hf O O Hf Hf Hf O O Hf O Hf Hf O O O O O Hf O Li Ba Ba O O Ba Li O Li Li O O Ba O", "tags": "10000100011111010100010000011110100100011101110110011100100100010010101011121212111122212122221111112211112121212221212212112212111122222222112211111111111111", "positions_angstrom": [[4.968, 4.314, 10.352], [2.27, 1.735, 8.678], [4.449, 5.534, 6.48], [8.019, 7.15, 5.488], [8.524, 3.012, 6.712], [9.814, 5.621, 10.502], [5.318, 6.712, 5.74], [0.569, 9.319, 8.928], [6.514, 10.289, 7.978], [2.827, 0.776, 9.866], [2.405, 7.904, 12.238], [5.778, 8.589, 10.0], [9.184, 1.488, 12.035], [1.428, 0.445, 12.334], [6.81, 8.898, 8.796], [8.038, 1.892, 13.131], [5.598, 1.404, 6.115], [8.331, 8.941, 9.395], [6.651, 0.181, 6.38], [6.735, 7.722, 7.686], [9.37, 0.597, 8.132], [10.495, 0.921, 12.902], [8.494, 4.187, 7.825], [1.124, 5.967, 8.604], [9.398, 8.479, 7.179], [2.342, 7.92, 7.457], [1.857, 1.486, 7.09], [10.11, 3.974, 10.356], [4.058, 1.141, 10.842], [2.128, 7.183, 13.624], [6.727, 2.859, 13.315], [7.057, 4.287, 8.525], [4.222, 4.877, 12.821], [2.818, 5.676, 6.386], [5.484, 4.293, 8.87], [0.527, 6.764, 15.768], [4.62, 2.615, 6.613], [8.17, 0.663, 5.943], [8.886, 5.684, 7.409], [5.617, 8.035, 11.629], [1.668, 9.339, 12.442], [5.85, 6.43, 11.264], [1.88, 10.378, 6.858], [3.946, 7.943, 11.723], [9.648, 2.981, 11.488], [0.917, 5.894, 10.206], [4.791, 5.529, 8.076], [1.816, 6.187, 14.93], [6.787, 8.544, 12.534], [1.972, 9.331, 8.092], [1.638, 6.504, 7.137], [5.274, 2.122, 13.02], [8.726, 0.45, 10.985], [5.425, 4.938, 11.811], [9.27, 1.555, 6.808], [6.573, 7.714, 6.066], [1.664, 7.046, 11.015], [0.367, 1.914, 6.531], [4.869, 4.063, 5.881], [2.641, 1.303, 13.037], [4.868, 2.918, 8.214], [9.285, 6.987, 6.526], [3.149, 9.836, 9.084], [4.619, 10.056, 13.015], [9.59, 3.572, 8.853], [6.321, 9.27, 5.593], [4.23, 0.976, 12.512], [9.541, 9.507, 8.435], [1.481, 0.746, 10.758], [3.066, 2.214, 6.293], [1.262, 4.301, 10.563], [0.346, 6.641, 6.135], [5.385, 3.925, 19.138], [8.828, 3.964, 19.116], [10.55, 8.03, 19.442], [3.596, 0.301, 21.74], [7.149, 0.075, 19.626], [8.845, 9.392, 21.261], [5.481, 9.274, 19.151], [7.094, 6.988, 23.275], [10.575, 1.334, 17.694], [7.11, 2.763, 19.487], [1.774, 5.113, 17.643], [7.119, 1.394, 18.022], [10.595, 5.548, 21.751], [3.591, 4.174, 23.225], [8.849, 2.884, 22.848], [5.576, -0.032, 17.561], [5.347, 8.135, 22.846], [6.866, 7.526, 15.996], [1.847, 6.664, 21.459], [5.344, 1.419, 21.455], [5.346, 6.667, 21.457], [3.593, 9.425, 23.208], [3.248, 6.359, 15.739], [8.873, 9.16, 19.103], [10.569, 1.473, 15.761], [4.714, 7.882, 18.017], [8.755, -0.016, 17.537], [1.725, -0.071, 17.563], [10.594, 6.987, 23.274], [3.596, 5.548, 21.752], [3.6, -0.213, 19.495], [1.843, 3.785, 19.146], [8.717, 2.576, 17.514], [10.538, 0.056, 19.562], [7.094, 5.551, 21.748], [3.603, 1.25, 17.784], [10.599, 1.734, 23.268], [5.417, 2.507, 17.591], [8.846, 8.138, 22.846], [6.767, 4.094, 12.223], [8.85, 4.143, 21.268], [1.85, 1.418, 21.449], [1.841, 9.39, 21.261], [7.105, 5.297, 19.559], [7.098, 9.43, 23.218], [2.051, 7.642, 18.095], [5.351, 9.391, 21.262], [10.6, 4.176, 23.226], [1.682, 9.286, 19.168], [3.595, 1.731, 23.275], [7.12, 8.043, 19.13], [10.548, 5.31, 19.594], [5.341, 4.14, 21.269], [5.345, 2.884, 22.85], [9.054, 7.785, 17.529], [7.096, 4.177, 23.22], [3.543, 6.304, 17.767], [7.188, 6.601, 17.668], [10.702, 6.572, 17.95], [3.623, 5.321, 19.583], [8.844, 6.667, 21.457], [10.597, 0.299, 21.742], [7.095, 1.737, 23.271], [1.846, 8.134, 22.846], [7.095, 0.302, 21.743], [3.598, 6.984, 23.277], [10.595, 9.428, 23.216], [8.847, 1.418, 21.455], [10.548, 2.792, 19.24], [1.919, 2.44, 17.583], [1.848, 2.883, 22.847], [1.846, 4.139, 21.266], [4.666, 6.922, 9.594], [9.523, 3.714, 15.212], [4.726, 8.998, 15.349], [5.386, 5.264, 17.529], [3.65, 2.756, 19.354], [8.963, 8.835, 15.293], [1.873, 1.252, 15.383], [1.581, 4.704, 14.354], [7.978, 9.406, 11.392], [2.419, 4.421, 12.69], [6.813, 3.417, 14.791], [3.663, 1.125, 15.855], [4.312, 3.728, 15.321], [8.864, 5.282, 17.511]]}, "run_times": ["melt and quench of 2 cells with the learned potential PET-MAD, 64 runs (158 atoms): 1,966 to 4,964 s each on 4 vCPUs (AMD EPYC, Intel Xeon).", "r²SCAN relaxation, 126 runs (158 atoms): 101 to 1,729 s each on 16 vCPUs (AMD EPYC, Intel Xeon).", "HSE06 single point, 4 runs (158 atoms): 410 to 620 s each on 16 vCPUs (AMD EPYC)."]}